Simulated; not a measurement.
{"formula": "Sr2Bi2S5", "space_group": "P-3m1", "property": "electric field gradients and quadrupole couplings", "method": {"name": "r²SCAN+rVV10", "program": "dft", "known_error": "In our tests on 74 crystals, 83 quadrupole couplings of various elements lay typically 10% from the measured ones, and within 25% four times in five, though small ones can be far off."}, "notes": ["The gradients are for atoms at rest. Vzz is the tensor's principal value of largest size. A coupling is the size of eQVzz/h, for the isotope's tabulated quadrupole moment Q (Stone, IAEA, INDC(NDS)-0833, 2021, and for Bi arXiv:2503.19488). A site's number counts its element's sites in the structure's order. The gradients are calculated with harder PAW data than usual, which can change the gradients at elements other than Bi by about a tenth.", "Spin–orbit coupling is left out, which can move the gradients at and beside Bi. In our tests it moved some heavy elements' by next to nothing, and Bi's in Bi₂Se₃ by over half.", "The remaining notes are on the crystal's structure and ground state.", "Without spin–orbit coupling, the gap in r²SCAN+rVV10 of a compound of Pb, Bi or Po can be far wider than the real one, as it is in PbTe and Bi₂Te₃.", "With spin–orbit coupling a gap in r²SCAN+rVV10 is usually too narrow, so it needn't be nearer the real one than the gap without."], "structure": {"cell": {"a": 4.129, "c": 16.234}, "sites": [["Sr", "2d", "1/3", "2/3", 0.1094], ["Bi", "2c", 0, 0, 0.3321], ["S", "1a", 0, 0, 0], ["S", "2d", "1/3", "2/3", 0.4157], ["S", "2d", "1/3", "2/3", 0.7826]], "relaxed_in": "r²SCAN+rVV10", "starting_structure": "a calculated one, made by putting other elements into a structure from the Materials Project or the Crystallography Open Database and relaxing it with the learned potential PET-OMat"}, "values": {"sites": {"Sr": {"Vzz_1e21_V_per_m2": -1.22, "asymmetry": 0.0, "isotope": "87Sr", "quadrupole_coupling_size_MHz": 9.0, "highest_NQR_line_MHz": 1.5}, "Bi": {"Vzz_1e21_V_per_m2": 6.12, "asymmetry": 0.0, "Vzz_axis": "along c", "isotope": "209Bi", "quadrupole_coupling_size_MHz": 62.4, "highest_NQR_line_MHz": 10.4}, "S1": {"Vzz_1e21_V_per_m2": 0.75, "asymmetry": 0.0, "isotope": "33S", "quadrupole_coupling_size_MHz": 1.25, "highest_NQR_line_MHz": 0.626}, "S2": {"Vzz_1e21_V_per_m2": -4.8, "asymmetry": 0.0, "isotope": "33S", "quadrupole_coupling_size_MHz": 8.05, "highest_NQR_line_MHz": 4.03}, "S3": {"Vzz_1e21_V_per_m2": 1.6, "asymmetry": 0.0, "isotope": "33S", "quadrupole_coupling_size_MHz": 2.68, "highest_NQR_line_MHz": 1.34}}}, "ground_state": {"method": "r²SCAN+rVV10", "program": "dft", "energy_above_hull_meV_per_atom": 57, "magnetic_order": "none"}, "notes_on_the_results": {"notes": ["By Löwdin's projections, Bi's p orbital along the axis of Vzz holds 0.69 electrons, and the two across it 0.72 each on average. These counts move charge from anions to cations, so they compare only between sites with like neighbours, and to about 0.03 electron. In our tests an imbalance of under 0.2 electron followed the gradient poorly."]}, "run_times": {"this_property": ["r²SCAN+rVV10 single point with electric field gradients (9 atoms, 225 k-points, 800 eV cutoff): 40 s on 4 vCPUs (AMD EPYC).", "r²SCAN+rVV10 single point (9 atoms, 225 k-points): 20 s on 4 vCPUs (AMD EPYC).", "Together these used 4.0 vCPU-minutes."]}}